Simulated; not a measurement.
{"formula": "La12MgAl3", "space_group": "P4/mmm", "property": "Bader charges", "method": {"name": "r²SCAN, with Bader's analysis of the density", "program": "our DFT code", "known_error": "In our tests on over 100 crystals, our DFT code's and VASP's mean charges of an element differed by 0.01 e in the median, and by about 0.3 e at most, in perchlorates, where our DFT code's match a calculation with all the electrons."}, "notes": ["Sites are numbered by element in the order of the structure's list, and are given only where an element's atoms differ by 0.05 e or more.", "A Bader charge is not an oxidation state: in a salt it's usually smaller, and in an alloy it also counts how the atoms share the space.", "Our own script averages the atoms' charges, and gives any maximum of the density on a bond between two like atoms of a non-metal or metalloid to those atoms.", "Electrons between the atoms, as in an electride, count as an atom's unless the density has a maximum there."], "structure": {"cell": {"a": 5.03, "c": 20.042}, "sites": [["La", "1a", 0, 0, 0], ["La", "1b", 0, 0, 0.5], ["La", "2g", 0, 0, 0.2522], ["La", "4i", 0, 0.5, 0.1312], ["La", "4i", 0, 0.5, 0.3766], ["Mg", "1c", 0.5, 0.5, 0], ["Al", "1d", 0.5, 0.5, 0.5], ["Al", "2h", 0.5, 0.5, 0.2522]], "relaxed_in": "r²SCAN", "starting_structure": "a calculated one from the Alexandria database"}, "values": {"mean_charges_e": {"La": 0.45, "Mg": -0.59, "Al": -1.58}, "charges_of_unlike_sites_e": {"La1": 0.23, "La2": 0.51, "La3": 0.48, "La4": 0.37, "La5": 0.55}, "mean_basin_volumes_Å3": {"La": 30.6, "Mg": 30.0, "Al": 36.6}}, "ground_state": {"method": "r²SCAN", "program": "our DFT code", "energy_above_hull_meV_per_atom": 40, "magnetic_order": "none"}, "run_times": {"this_property": ["Our DFT code, r²SCAN single point with Bader charges (16 atoms, 484 k-points, spin-polarised): 3.5 min on 16 vCPUs (AMD EPYC)."]}}